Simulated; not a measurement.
{"title": "First ligand exchange, on amorphous HfO₂ with 6.7 OH per nm²: AlMe₂(OiPr) monomer binds at O–H and loses Me as CH₄", "sort": "first ligand exchange", "process": "Steps of this sort occur in a precursor's half-cycle of atomic layer deposition. These molecules and this surface are one of many combinations that were calculated for comparison, and need not be a working process.", "equation": "O–H* + AlMe₂(OiPr) → O–AlMe(OiPr)* + CH₄", "notation": "A star marks what is bound to the surface. Me is methyl and OiPr is isopropoxo. AlMe₂(OiPr) arrives as a monomer. Such compounds can form dimers or chains, and the energies leave out what it takes to part those.", "surface": "amorphous HfO₂ with 6.7 OH per nm²", "molecules": ["AlMe₂(OiPr), isopropoxodimethylaluminium (DMAI)", "CH₄, methane"], "series": [{"series": "on several surfaces: AlMe₂(OiPr) monomer binds at X–H and loses Me as CH₄", "what_changes": "the surface", "here": "amorphous HfO₂ with 6.7 OH per nm²"}, {"series": "on amorphous HfO₂ with 6.7 OH per nm²: a precursor of Al binds at O–H and loses Me as CH₄", "what_changes": "the rest of the precursor", "here": "AlMe₂(OiPr) monomer"}, {"series": "on amorphous HfO₂ with 6.7 OH per nm²: AlMe₂(OiPr) monomer loses one Me after another, the first as it arrives from the gas", "what_changes": "the number of ligands already lost", "here": 0}], "method": {"slab": "The slab was cut from a glass that the learned potential PET-MAD-S 1.6 quenched from the melt, and that r²SCAN+rVV10 relaxed to zero stress. Its lower part is held, and carries three split water molecules. That potential placed the water, and annealed the slab, and r²SCAN+rVV10 then chose among several forms. This is one patch of 1.2 nm² of one glass, whose sites differ from each other and from other patches'. For this record DFT relaxed all but the 49 held atoms of the slab's 105 (Hf₂₈H₁₄O₆₃), in a periodic cell of 11.05 by 10.82 Å at 92° (1.19 nm²) that is 30 Å high.", "dft": "Plane-wave PAW DFT in our DFT code, with a cutoff of 540 eV (around which the plane waves fade out), the Γ point alone, Gaussian smearing of 0.01 eV and a dipole correction. Each gas is one molecule in a box, at the same cutoff. Structures were converged on r²SCAN+rVV10's own forces, to 0.03 eV/Å unless a doubt says otherwise, by our optimiser, in which a learned potential only chooses the next point. Each energy is then a single point with a search for lower electronic states, magnetic ones included. The values in HSE06-D3(BJ), rev-vdW-DF2, RPBE and ωB97M-V are such single points on r²SCAN+rVV10's structures, and not those methods' own minima or saddles. RPBE has no dispersion term, so can put a state that dispersion binds, as it does a large adsorbed molecule, far too high.", "search": "Paths were searched with the potential PET-MAD (PET-MAD-S 1.6, learned from r²SCAN without spin), with D3(BJ) added. From 32 choices of reacting atoms it relaxed 221 poses with the bonds half made, tried to climb from 32 of them to saddles, and drove the bonds from 20 other starts, and found 46 paths, repeats included. The choices were of these sorts: at an OH bonded to one Hf, with that group's own hydrogen; at an OH bonded to two Hf, with that group's own hydrogen; at an OH bonded to one Hf, with the proton of a neighbour, an OH bonded to one Hf; at an OH bonded to one Hf, with the proton of a neighbour, an OH bonded to two Hf; at an OH bonded to two Hf, with the proton of a neighbour, an OH bonded to two Hf; at an OH bonded to two Hf, with that group's own hydrogen, from a start that also touches an OH bonded to one Hf; at an OH bonded to one Hf, with that group's own hydrogen, from a start that also touches an OH bonded to two Hf; at an OH bonded to two Hf, with that group's own hydrogen, from a start that also touches an O atom bonded to three Hf. A second learned potential made 192 further searches for saddles and relaxed 200 poses of the adsorbed gas. The path that is given began as the second potential's proposal. 9 of the lowest paths were then tried in DFT. The record gives one that runs downhill from the gas if there is one, and otherwise the lowest, preferring those without side reactions. Each saddle has a negative curvature in DFT, and was followed down on both sides. A lower path, or another reaction altogether, may exist. Any barrier between the gas and the path's start wasn't searched for in DFT.", "zero_point_terms": "They are harmonic, from the vibrations of 16 atoms at and around the reacting bonds, with all the others held. Each is for r²SCAN+rVV10's own states, and needn't suit a method whose value is between others. None is given for a value whose free molecule isn't wholly among those atoms.", "warnings": "The optimiser's points go through the program's interface for dynamics, which can warn of a trajectory's energy whenever the search jumps to an unrelated structure. A real change of electronic state at a given structure shows against its single point, and is then listed as a doubt."}, "known_errors": ["This sort of step missed our check against measurements. Against 4 measured apparent activation energies, of silanes with silica's OH and of water with Al–CH₃, with zero-point terms added, r²SCAN+rVV10 was off by 0.27 eV on average (31% of their mean size), and too low in 2. On the same structures the error was 0.26 eV (30%) in HSE06-D3(BJ), 0.28 eV (33%) in rev-vdW-DF2, 0.48 eV (56%) in RPBE. Of 5 differences over 0.3 eV between those cases, r²SCAN+rVV10 had the right sign in 3, and was off by 0.45 eV (55%) on average. One reference was measured in supercritical CO₂, and one is our slope through two measured rates. No barrier of a metal precursor, or on a nitride, was checked. As a rough test of energies, one molecule's ligand exchanges in r²SCAN+rVV10 released this share of a whole cycle's measured heat, which includes the film's condensation: 72% for Al₂O₃.", "In 97 random steps of this kind, searched with one potential, a second search with twice the tries found a path more than 0.1 eV lower, or one with no barrier, in 16, where barriers averaged 0.9 eV. Three slower ones hadn't ended, and neither search can find a mechanism that wasn't among its routes.", "On our structures, mostly of non-metals, VASP's single points repeated 133 of r²SCAN+rVV10's barriers to 0.008 eV on average (1% of their mean size), and 159 reaction energies to 0.012 eV (1%). A finer k-mesh moved such values by under 0.01 eV on average (under 1%), and by 0.17 eV at most.", "Energies are electronic ones, extrapolated to no smearing, with no zero-point, thermal or entropy terms and no spin–orbit coupling. They hold for this slab and coverage, and the slab's size wasn't varied for this case."], "reacting_bonds": {"site_and_mechanism": "at an OH bonded to one Hf, with the proton of a neighbour, an OH bonded to two Hf", "bonds_to_form": ["H99–C107", "Al106–O103"], "bonds_to_break": ["O72–H99", "Al106–C107"]}, "outcome": "One saddle was found on the path.", "values": [{"quantity": "barrier", "definition": "The energy of the saddle less that of the adsorbed complex. The path itself starts 0.11 eV above the latter, and no barrier between those two was calculated.", "eV": {"r²SCAN+rVV10": 0.73, "HSE06-D3(BJ)": 0.92, "rev-vdW-DF2": 0.75, "RPBE": 0.99, "ωB97M-V": 0.92}, "agreement": "The slab's 4 methods with dispersion span 0.19 eV, or 26% of r²SCAN+rVV10's value.", "zero_point_term_to_add_eV": {"r²SCAN+rVV10": -0.04}}, {"quantity": "saddle's energy from the gas", "definition": "The energy of the saddle less that of the reactants apart. It's negative where the saddle lies below the gas's level.", "eV": {"r²SCAN+rVV10": -1.82, "HSE06-D3(BJ)": -1.75, "rev-vdW-DF2": -1.44, "RPBE": 0.49, "ωB97M-V": -1.67}, "agreement": "The slab's 4 methods with dispersion agree on the sign, and span 0.38 eV, or 21% of r²SCAN+rVV10's value. RPBE, without dispersion, has the opposite sign to r²SCAN+rVV10."}, {"quantity": "reverse barrier", "definition": "The energy of the saddle less that of the path's end.", "eV": {"r²SCAN+rVV10": 1.72, "HSE06-D3(BJ)": 1.78, "rev-vdW-DF2": 1.66, "RPBE": 1.76, "ωB97M-V": 1.88}, "agreement": "The slab's 4 methods with dispersion span 0.22 eV, or 13% of r²SCAN+rVV10's value.", "zero_point_term_to_add_eV": {"r²SCAN+rVV10": -0.09}}, {"quantity": "adsorption energy", "definition": "The energy of the adsorbed complex less that of the reactants apart. It's negative where the gas binds, before it reacts. Only places near the reacting sites were searched.", "eV": {"r²SCAN+rVV10": -2.55, "HSE06-D3(BJ)": -2.67, "rev-vdW-DF2": -2.18, "RPBE": -0.49, "ωB97M-V": -2.59}, "agreement": "The slab's 4 methods with dispersion agree on the sign, and span 0.49 eV, or 19% of r²SCAN+rVV10's value. RPBE, without dispersion, has the same sign as r²SCAN+rVV10."}, {"quantity": "reaction energy", "definition": "The energy of the products apart less that of the reactants apart. It's negative where the step releases energy. The surface after was relaxed from this path's end, and may not be in its lowest form.", "eV": {"r²SCAN+rVV10": -3.24, "HSE06-D3(BJ)": -3.22, "rev-vdW-DF2": -2.87, "RPBE": -1.57, "ωB97M-V": -3.21}, "agreement": "The slab's 4 methods with dispersion agree on the sign, and span 0.37 eV, or 11% of r²SCAN+rVV10's value. RPBE, without dispersion, has the same sign as r²SCAN+rVV10."}, {"quantity": "reaction energy to the lowest product found", "definition": "The same equation's energy, to the lowest product of a separate search over sites and conformers, which a learned potential proposed and DFT relaxed. No path to that product was calculated. This case's series take this value. Its route or site, before it relaxed: at an OH bonded to one Hf, with that group's own hydrogen. In it O103 is bonded to Al106 and Hf55; Al106 is bonded to O103, O118, O100 and C111.", "eV": {"r²SCAN+rVV10": -3.91, "HSE06-D3(BJ)": -3.9, "rev-vdW-DF2": -3.5, "RPBE": -2.21, "ωB97M-V": -3.9}, "agreement": "The slab's 4 methods with dispersion agree on the sign, and span 0.41 eV, or 10% of r²SCAN+rVV10's value. RPBE, without dispersion, has the same sign as r²SCAN+rVV10."}, {"quantity": "reaction energy before anything leaves", "definition": "The energy of the path's end less that of the reactants apart.", "eV": {"r²SCAN+rVV10": -3.54, "HSE06-D3(BJ)": -3.53, "rev-vdW-DF2": -3.1, "RPBE": -1.26, "ωB97M-V": -3.55}, "agreement": "The slab's 4 methods with dispersion agree on the sign, and span 0.45 eV, or 13% of r²SCAN+rVV10's value. RPBE, without dispersion, has the same sign as r²SCAN+rVV10."}, {"quantity": "desorption energy of what leaves", "definition": "The energy of the products apart less that of the path's end. It includes the surface's relaxation afterwards, and no barrier to it was searched for.", "eV": {"r²SCAN+rVV10": 0.3, "HSE06-D3(BJ)": 0.31, "rev-vdW-DF2": 0.22, "RPBE": -0.31, "ωB97M-V": 0.34}, "agreement": "The slab's 4 methods with dispersion agree on the sign, and span 0.12 eV, or 40% of r²SCAN+rVV10's value. RPBE, without dispersion, has the opposite sign to r²SCAN+rVV10.", "zero_point_term_to_add_eV": {"r²SCAN+rVV10": -0.04}}], "rate_constants": {"about": "log₁₀ of rates in s⁻¹ over one saddle at one site, by harmonic transition-state theory. Each takes its method's energies, and r²SCAN+rVV10's quantum vibrations of the atoms that the zero-point terms cover, with those under 50 cm⁻¹ raised to that. The spread is that of the methods with dispersion. It isn't the whole error, since tunnelling, other paths, anharmonic motion and the other atoms' entropy are left out. None is given where a barrier is too low for the theory, or from a molecule that the method binds by under 3kT. They haven't been checked against measurements, and aren't rates of growth or etching.", "tables": [{"of": "From the adsorbed complex over the saddle. The molecule can desorb instead, so this doesn't rank gases by how readily they react.", "rates": [{"celsius": 100, "log10_per_second": {"r²SCAN+rVV10": 3.0, "HSE06-D3(BJ)": 0.5, "rev-vdW-DF2": 2.8, "RPBE": -0.5, "ωB97M-V": 0.5}, "spread_in_decades": 2.5}, {"celsius": 200, "log10_per_second": {"r²SCAN+rVV10": 4.9, "HSE06-D3(BJ)": 2.9, "rev-vdW-DF2": 4.7, "RPBE": 2.1, "ωB97M-V": 2.9}, "spread_in_decades": 2.0}, {"celsius": 300, "log10_per_second": {"r²SCAN+rVV10": 6.1, "HSE06-D3(BJ)": 4.4, "rev-vdW-DF2": 5.9, "RPBE": 3.8, "ωB97M-V": 4.4}, "spread_in_decades": 1.7}, {"celsius": 400, "log10_per_second": {"r²SCAN+rVV10": 6.9, "HSE06-D3(BJ)": 5.5, "rev-vdW-DF2": 6.8, "RPBE": 5.0, "ωB97M-V": 5.5}, "spread_in_decades": 1.4}]}, {"of": "Backwards from the path's end over the saddle. The molecule can desorb instead, so this doesn't rank gases by how readily they react.", "rates": [{"celsius": 100, "log10_per_second": {"r²SCAN+rVV10": -10.4, "HSE06-D3(BJ)": -11.2, "rev-vdW-DF2": -9.7, "RPBE": null, "ωB97M-V": -12.6}, "spread_in_decades": 2.9}, {"celsius": 200, "log10_per_second": {"r²SCAN+rVV10": -5.9, "HSE06-D3(BJ)": -6.5, "rev-vdW-DF2": -5.3, "RPBE": null, "ωB97M-V": -7.6}, "spread_in_decades": 2.3}, {"celsius": 300, "log10_per_second": {"r²SCAN+rVV10": -2.9, "HSE06-D3(BJ)": -3.5, "rev-vdW-DF2": -2.5, "RPBE": null, "ωB97M-V": -4.4}, "spread_in_decades": 1.9}, {"celsius": 400, "log10_per_second": {"r²SCAN+rVV10": -0.9, "HSE06-D3(BJ)": -1.3, "rev-vdW-DF2": -0.5, "RPBE": null, "ωB97M-V": -2.1}, "spread_in_decades": 1.6}]}]}, "states": {"about": "All of these are r²SCAN+rVV10's, unless a key names another method. An atom's number is its place in the cell, and a bonded neighbour is any atom within about 1.3 times the sum of the covalent radii, which at a saddle can be a mere contact. Energies count from the surface before the step, with any arriving gas far away. An imaginary wavenumber is from DFT's curvature along a direction that the optimiser's model gave, so its size is a lower limit. Stiff vibrations are the harmonic ones above 1300 cm⁻¹, of the atoms around the reacting bonds alone. A slab's gap and edges are those of the whole thin slab at its k-points, surface states and underside included, so they aren't the material's own. Where a molecule has no bound empty level, its LUMO is a state of its box. The dipole is the whole cell's, and is positive where its positive end is on top.", "in_order": [{"state": "the surface before the step", "is": "a minimum", "lengths_Å": {"O72–H99": 0.96}, "stiff_vibrations_per_cm": [3868, 3884], "bonded_neighbours_Å": {"O72": "H99 0.96, Hf74 2.13, Hf55 2.21", "H99": "O72 0.96", "O103": "H104 0.96, Hf55 2.03"}, "bader_charges_e": {"O72": -1.31, "H99": 0.59, "O103": -1.26}, "gap_eV": {"r²SCAN+rVV10": 4.29, "HSE06-D3(BJ)": 5.31}, "band_edges_from_the_vacuum_eV": {"r²SCAN+rVV10": {"highest_filled": -5.69, "lowest_empty": -1.4}, "HSE06-D3(BJ)": {"highest_filled": -6.39, "lowest_empty": -1.07}}, "dipole_e_Å": 0.45}, {"state": "the arriving gas", "is": "a molecule of AlC₅H₁₃O", "lengths_Å": {"Al106–C107": 1.94}, "bonded_neighbours_Å": {"Al106": "O118 1.70, C107 1.94, C111 1.95", "C107": "H109 1.09, H110 1.09, H108 1.09, Al106 1.94"}, "bader_charges_e": {"Al106": 2.4, "C107": -0.76}, "homo_lumo_gap_eV": {"r²SCAN+rVV10": 5.97, "HSE06-D3(BJ)": 6.39}}, {"state": "the adsorbed complex", "is": "a minimum off the path, the lowest that was found with the gas whole, which may lie at another site", "energy_eV": -2.55, "lengths_Å": {"Al106–C107": 1.95, "Al106–O77": 1.89, "O118–Hf73": 2.22}, "bonded_neighbours_Å": {"Hf73": "O59 2.03, O63 2.04, O76 2.06, O66 2.22, O118 2.22, O77 2.23, O67 2.26", "O77": "H105 1.01, Al106 1.89, Hf73 2.23, Hf74 2.48", "Al106": "O118 1.81, O77 1.89, C107 1.95, C111 1.98", "C107": "H110 1.09, H109 1.10, H108 1.10, Al106 1.95", "O118": "C116 1.43, Al106 1.81, Hf73 2.22"}, "bader_charges_e": {"Hf73": 2.71, "O77": -1.47, "Al106": 2.46, "C107": -0.72, "O118": -1.39, "sum over the atoms from the gas": 0.07}, "gap_eV": {"r²SCAN+rVV10": 4.32, "HSE06-D3(BJ)": 5.42}, "dipole_e_Å": 0.33, "other_bonds_since_the_reactants": "Hf73–O118 and O77–Al106 formed"}, {"state": "the path's start", "is": "a minimum", "energy_eV": -2.44, "lengths_Å": {"H99–C107": 2.08, "Al106–O103": 1.86, "O72–H99": 0.97, "Al106–C107": 1.98}, "other_bonds_since_the_reactants": "Hf71–O118 formed"}, {"state": "the saddle", "is": "a saddle", "energy_eV": -1.82, "lengths_Å": {"H99–C107": 1.31, "Al106–O103": 1.8, "O72–H99": 1.35, "Al106–C107": 2.13}, "angles_deg": {"O72–H99–C107": 161, "Al106–C107–H99": 70, "C107–Al106–O103": 121}, "imaginary_wavenumber_per_cm": 965, "bonded_neighbours_Å": {"O72": "Hf74 2.05, Hf55 2.08", "H99": "C107 1.31", "O103": "H104 0.99, Al106 1.80, Hf55 2.18", "Al106": "O118 1.79, O103 1.80, C111 1.95, C107 2.13", "C107": "H109 1.09, H110 1.09, H108 1.10, H99 1.31, Al106 2.13"}, "bader_charges_e": {"O72": -1.31, "H99": 0.4, "O103": -1.43, "Al106": 2.49, "C107": -0.6}, "gap_eV": {"r²SCAN+rVV10": 4.32, "HSE06-D3(BJ)": 5.31}, "dipole_e_Å": 0.5, "other_bonds_since_the_reactants": "Hf71–O118 formed"}, {"state": "the path's end", "is": "a minimum", "energy_eV": -3.54, "lengths_Å": {"H99–C107": 1.09, "Al106–O103": 1.84, "O72–H99": 3.8, "Al106–C107": 3.83}, "bonded_neighbours_Å": {"O72": "Al106 1.81, Hf74 2.12, Hf55 2.15", "H99": "C107 1.09", "O103": "H104 0.96, Al106 1.84, Hf55 2.18", "Al106": "O72 1.81, O103 1.84, O118 1.84, C111 1.95", "C107": "H108 1.09, H109 1.09, H110 1.09, H99 1.09"}, "bader_charges_e": {"O72": -1.5, "H99": 0.01, "O103": -1.39, "Al106": 2.51, "C107": -0.02}, "gap_eV": {"r²SCAN+rVV10": 4.29, "HSE06-D3(BJ)": 5.22}, "dipole_e_Å": 0.51, "other_bonds_since_the_reactants": "Hf71–O118 and O72–Al106 formed"}, {"state": "the surface after the step", "is": "a minimum", "lengths_Å": {"Al106–O103": 1.84}, "stiff_vibrations_per_cm": [1454, 1455, 3009, 3071, 3095, 3822], "bonded_neighbours_Å": {"O72": "Al106 1.81, Hf74 2.10, Hf55 2.14", "O103": "H104 0.96, Al106 1.84, Hf55 2.19", "Al106": "O72 1.81, O103 1.84, O118 1.84, C111 1.95"}, "bader_charges_e": {"O72": -1.5, "O103": -1.39, "Al106": 2.51}, "gap_eV": {"r²SCAN+rVV10": 4.27, "HSE06-D3(BJ)": 5.17}, "band_edges_from_the_vacuum_eV": {"r²SCAN+rVV10": {"highest_filled": -5.57, "lowest_empty": -1.29}, "HSE06-D3(BJ)": {"highest_filled": -6.25, "lowest_empty": -1.08}}, "dipole_e_Å": 0.53, "other_bonds_since_the_reactants": "Hf71–O118 and O72–Al106 formed"}, {"state": "the leaving gas", "is": "a molecule of CH₄", "lengths_Å": {"H99–C107": 1.09}, "bonded_neighbours_Å": {"H99": "C107 1.09", "C107": "H110 1.09, H99 1.09, H108 1.09, H109 1.09"}, "bader_charges_e": {"H99": 0.0, "C107": 0.02}, "homo_lumo_gap_eV": {"r²SCAN+rVV10": 9.74, "HSE06-D3(BJ)": 10.18}}]}, "structures": {"about": "Positions in Å of the reacting groups and the atoms that hold them, with the vacuum along +z. The slab is periodic in its plane, so two bonded atoms may be printed a cell apart. The minima and saddles are r²SCAN+rVV10's.", "the path's start": "Hf55 4.18 4.66 16.71; Hf71 7.35 6.76 15.49; O72 5.03 2.85 17.59; Hf74 4.93 1.34 16.09; H99 5.87 2.99 18.06; O103 5.27 5.61 18.31; H104 5.29 6.54 17.99; Al106 7.04 5.31 18.79; C107 7.85 3.61 18.18; H108 8.92 3.79 18.38; H109 7.77 3.40 17.11; H110 7.63 2.69 18.74; C111 7.15 5.55 20.73; H112 6.79 4.63 21.20; H113 6.51 6.36 21.12; H114 8.15 5.72 21.13; C115 9.87 7.24 18.69; C116 8.52 7.72 18.17; C117 7.74 8.54 19.18; O118 7.75 6.59 17.69; H119 10.50 8.09 18.95; H120 10.37 6.65 17.93; H121 9.73 6.63 19.59; H122 8.70 8.37 17.31; H123 6.76 8.79 18.79; H124 7.63 8.01 20.13; H125 8.28 9.48 19.38", "the saddle": "Hf55 4.18 4.64 16.68; Hf71 7.39 6.74 15.48; O72 5.14 2.96 17.46; Hf74 4.94 1.43 16.11; H99 6.40 3.32 17.78; O103 5.27 5.68 18.26; H104 5.40 6.56 17.83; Al106 6.93 5.12 18.67; C107 7.71 3.31 17.86; H108 8.55 3.86 18.32; H109 7.95 3.24 16.80; H110 7.74 2.33 18.34; C111 7.16 4.87 20.59; H112 6.76 3.89 20.87; H113 6.63 5.61 21.19; H114 8.20 4.88 20.92; C115 9.96 6.89 18.74; C116 8.61 7.39 18.28; C117 7.83 8.10 19.37; O118 7.86 6.30 17.70; H119 10.59 7.71 19.08; H120 10.48 6.38 17.92; H121 9.84 6.19 19.57; H122 8.78 8.12 17.47; H123 6.85 8.40 18.99; H124 7.70 7.46 20.24; H125 8.36 9.00 19.68", "the path's end": "Hf55 4.13 4.64 16.64; Hf71 7.38 6.72 15.51; O72 5.49 3.12 17.33; Hf74 5.01 1.44 16.13; H99 9.24 2.77 16.74; O103 5.10 5.31 18.47; H104 5.28 6.25 18.55; Al106 6.58 4.25 18.23; C107 9.74 2.20 17.52; H108 9.94 2.85 18.37; H109 10.67 1.77 17.13; H110 9.10 1.38 17.85; C111 7.28 3.30 19.79; H112 7.42 2.24 19.56; H113 6.51 3.34 20.58; H114 8.20 3.66 20.24; C115 9.79 5.80 18.73; C116 8.45 6.42 18.39; C117 7.68 6.85 19.63; O118 7.67 5.56 17.53; H119 10.42 6.53 19.25; H120 10.31 5.49 17.82; H121 9.67 4.93 19.38; H122 8.65 7.33 17.82; H123 6.80 7.43 19.34; H124 7.38 6.00 20.25; H125 8.31 7.50 20.24"}, "run_times": ["search for the step's paths with the learned potential PET-MAD and D3(BJ) (125 atoms): 6,936 s on 16 vCPUs (AMD EPYC).", "first guesses at the step's saddles with the learned potential PET-MAD and D3(BJ) (125 atoms): 374 s on 16 vCPUs (Intel Xeon).", "searches for saddles and their ends with a learned potential, and not DFT, 3 runs (125 atoms): 39 to 249 s each on one shared H100.", "turning groups about their bonds, with no energies: 2 s on 4 vCPUs (Intel Xeon).", "relaxations with a learned potential, and not DFT, 2 runs (120 to 125 atoms): 42 to 69 s each on one shared H100.", "checks of the proposed structures with the learned potential PET-MAD and D3(BJ), 2 runs (125 atoms): 74 to 570 s each on 8 vCPUs (AMD EPYC).", "r²SCAN+rVV10 relaxation in our DFT code, with the learned potential PET-MAD choosing the steps, 11 runs (105 to 125 atoms): 46 to 196 s each on 16 vCPUs (AMD EPYC, Intel Xeon).", "r²SCAN+rVV10 single point in our DFT code, with a search for lower electronic states, 14 runs (105 to 125 atoms): 98 to 332 s each on 16 vCPUs (AMD EPYC, AMD EPYC 9R45, Intel Xeon, Intel Xeon 6975P-C).", "r²SCAN+rVV10 relaxation of a molecule in our DFT code, with the learned potential PET-MAD choosing the steps, 3 runs (5 to 20 atoms): 16 to 46 s each on 8 vCPUs (AMD EPYC).", "r²SCAN+rVV10 single point of a molecule in our DFT code, with a search for lower electronic states, 3 runs (5 to 20 atoms): 24 to 55 s each on 8 vCPUs (AMD EPYC).", "r²SCAN+rVV10 search for saddles and their ends in our DFT code, with the learned potential PET-MAD choosing the steps (125 atoms): 2,702 s on 16 vCPUs (Intel Xeon).", "search for the lowest product with the learned potential PET-MAD and D3(BJ) (125 atoms): 597 s on 16 vCPUs (Intel Xeon).", "rev-vdW-DF2 single point in our DFT code, with a search for lower electronic states, 2 runs (105 to 120 atoms): 75 to 110 s each on 16 vCPUs (AMD EPYC, Intel Xeon).", "RPBE single point in our DFT code, with a search for lower electronic states, 2 runs (105 to 120 atoms): 57 to 146 s each on 16 vCPUs (Intel Xeon).", "HSE06-D3(BJ) single point in our DFT code, with a search for lower electronic states (120 atoms): 742 s on 16 vCPUs (Intel Xeon).", "ωB97M-V single point in our DFT code, with a search for lower electronic states (120 atoms): 1,812 s on 16 vCPUs (AMD EPYC).", "rev-vdW-DF2 single point of a molecule in our DFT code, with a search for lower electronic states, 2 runs (5 to 20 atoms): 19 to 29 s each on 8 vCPUs (AMD EPYC).", "RPBE single point of a molecule in our DFT code, with a search for lower electronic states, 2 runs (5 to 20 atoms): 10 to 18 s each on 8 vCPUs (AMD EPYC).", "HSE06-D3(BJ) single point of a molecule in our DFT code, with a search for lower electronic states (20 atoms): 15 s on one H200.", "ωB97M-V single point of a molecule in our DFT code, with a search for lower electronic states (20 atoms): 18 s on one H200.", "HSE06-D3(BJ) single point of a molecule in our DFT code, with a search for lower electronic states (5 atoms): 17 s on 8 vCPUs (AMD EPYC).", "ωB97M-V single point of a molecule in our DFT code, with a search for lower electronic states (5 atoms): 50 s on 8 vCPUs (AMD EPYC).", "HSE06-D3(BJ) single point in our DFT code, with a search for lower electronic states (105 atoms): 16 s on one H200.", "ωB97M-V single point in our DFT code, with a search for lower electronic states (105 atoms): 39 s on one H200.", "rev-vdW-DF2 single points on 4 structures in our DFT code, with a search for lower electronic states (125 atoms): 328 s on 16 vCPUs (Intel Xeon).", "RPBE single points on 4 structures in our DFT code, with a search for lower electronic states (125 atoms): 248 s on 16 vCPUs (Intel Xeon).", "HSE06-D3(BJ) single points on 4 structures in our DFT code, with a search for lower electronic states (125 atoms): 4,943 s on 16 vCPUs (Intel Xeon).", "ωB97M-V single points on 4 structures in our DFT code, with a search for lower electronic states (125 atoms): 7,583 s on 16 vCPUs (Intel Xeon).", "r²SCAN+rVV10 force constants by finite differences in our DFT code, 5 runs (105 to 125 atoms): 556 to 2,385 s each on 16 vCPUs (AMD EPYC, Intel Xeon, Intel Xeon 6975P-C).", "r²SCAN+rVV10 force constants by finite differences in our DFT code, 2 runs (5 to 20 atoms): 90 to 292 s each on 8 vCPUs (AMD EPYC)."]}